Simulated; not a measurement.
{"formula": "Mg14NiCoO16", "space_group": "Pmmm", "property": "effective masses", "method": {"name": "r²SCAN+U without spin–orbit coupling or phonons, as the bare bands' conductivity masses, averaged over each edge's carriers at 300 K", "program": "The DFT code and BoltzTraP2 26.3.1"}, "notes": ["A carrier's mass is the harmonic mean over directions.", "The distance to the next band is the least at one k-point, among the states within 0.1 eV of the edge.", "The masses are averaged over magnetic domains.", "The moments are held in their order, which a real crystal may have lost at 300 K. Another order, even of nearly the same energy, can halve or double a heavy mass.", "Values are capped at 50 mₑ. A heavier mass is only rough, and the interpolation's noise can make it far too light.", "The calculated cell is nearly 32 copies of a smaller one. That folds the bands, so the next band can be the same one, brought from another wavevector.", "These masses can depend strongly on the U, and with the same U two codes differed by a quarter in one of our tests. Real carriers in such a crystal may hop as small polarons, which are left out.", "The remaining notes are on the crystal's structure and ground state.", "In our tests on oxides, the gap in r²SCAN with a U missed measured ones by 0.5 eV on average, and was about as often too wide as too narrow.", "r²SCAN+U can choose the wrong magnetic order, or give one to a crystal that really has none."], "caution": "Some of these results are doubtful; see the notes after them.", "values": {"electron_mass_mₑ": "over 50", "electron_masses_by_direction_mₑ": {"along a": "over 50", "along b": "over 50", "along c": "over 50"}, "electron_density_of_states_mass_mₑ": 17, "effective_density_of_conduction_states_at_300_K_per_cm3": 1.8e+21, "distance_to_the_next_conduction_band_of_its_spin_eV": 0.37, "hole_mass_mₑ": 9.9, "hole_masses_by_direction_mₑ": {"along a": 5.1, "along b": 10, "along c": "over 50"}, "hole_density_of_states_mass_mₑ": 9.0, "effective_density_of_valence_states_at_300_K_per_cm3": 6.7e+20, "distance_to_the_next_valence_band_of_its_spin_eV": 0.01}, "structure": {"cell": {"a": 4.206, "b": 8.414, "c": 8.41}, "sites": [["Mg", "1a", 0, 0, 0], ["Mg", "1e", 0, 0.5, 0], ["Mg", "2o", 0.5, 0.2499, 0], ["Mg", "2p", 0.5, 0.249, 0.5], ["Mg", "2s", 0.5, 0, 0.2513], ["Mg", "2t", 0.5, 0.5, 0.2504], ["Mg", "4u", 0, 0.2495, 0.2509], ["Ni", "1c", 0, 0, 0.5], ["Co", "1g", 0, 0.5, 0.5], ["O", "1b", 0.5, 0, 0], ["O", "1d", 0.5, 0, 0.5], ["O", "1f", 0.5, 0.5, 0], ["O", "1h", 0.5, 0.5, 0.5], ["O", "2m", 0, 0.2496, 0], ["O", "2n", 0, 0.2481, 0.5], ["O", "2q", 0, 0, 0.249], ["O", "2r", 0, 0.5, 0.2474], ["O", "4v", 0.5, 0.25, 0.2508]], "relaxed_in": "r²SCAN+U (U = 2.4 eV on Ni and 2.3 eV on Co)", "starting_structure": "a calculated one from the Materials Project"}, "ground_state": {"method": "r²SCAN+U", "program": "dft", "energy_above_hull_meV_per_atom": 0, "magnetic_order": "antiferromagnetic"}, "notes_on_the_results": {"notes": ["Electrons: 100 mₑ along a, 130 along b and 3100 along c, with a harmonic mean of 170. Their density-of-states mass, with all bands and valleys, is 17.0 mₑ. At the edge's own wavevector, the next band of its spin lies 0.45 eV higher. Among the states within 0.1 eV of the edge, that vertical distance falls to about 0.37 eV.", "Holes: 5.14 mₑ along a, 10.4 along b and 81 along c, with a harmonic mean of 9.89. Their density-of-states mass, with all bands and valleys, is 8.98 mₑ. At the edge's own wavevector, the next band of its spin lies 0.07 eV lower. Among the states within 0.1 eV of the edge, that vertical distance falls to about 0.01 eV."], "on_the_method": {"known_error": "We have no test on magnets or on bands as narrow as its electrons' and holes', whose masses depend strongly on the functional and the U, and whose real carriers often hop as small polarons."}}, "run_times": {"this_property": ["r²SCAN+U single point with band energies, 8 runs (64 atoms, 90 k-points, spin-polarised): from 1.9 min (bands at 50 k-points) to 5.7 min (bands at 160 k-points) on 16 vCPUs (AMD EPYC), summing to 34 min.", "BoltzTraP2, band interpolation and Boltzmann transport (64 atoms, 18 bands, 515 irreducible k-points): 5 s on 4 vCPUs (AMD EPYC).", "Together these used 9.0 vCPU-hours."]}}